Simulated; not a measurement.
{"material": "amorphous Ge₄₆Si₁₅Se₃₄Te₅", "nominal_atomic_percent": {"Ge": 46.0, "Se": 34.0, "Si": 15.0, "Te": 5.0}, "how_its_cells_were_made": "A learned potential (a NEP) cooled 6 melts of about 100 atoms (starting temperature 1200 K) at 0.7 K/ps, under 0.3 GPa, and another, PET-MAD, annealed them. VASP, in r²SCAN+rVV10 without spin, then relaxed each glass's atoms and volume at 0 K. The melts were cooled under a load, which was chosen to bring six trial glasses near their measured densities. So fast a quench leaves more disorder than a real glass has, and the composition may really crystallise or unmix.", "cell": "Number 3 of 6. One cell's values scatter about the glass's.", "atoms_in_the_cell": {"Ge": 46, "Se": 34, "Si": 15, "Te": 5}, "structure": {"method": "A learned potential's quench, last relaxed in r²SCAN+rVV10 by our DFT code.", "cubic_cell_side_angstrom": 13.78, "positions_angstrom": {"Ge": [[1.94, 10.57, 2.93], [6.1, 6.86, 5.33], [1.98, 1.84, 12.66], [3.82, 1.49, 4.49], [7.49, 0.41, 9.81], [2.39, 12.51, 1.33], [0.1, 0.45, 9.77], [8.34, 3.1, 12.4], [10.83, 3.01, 4.42], [1.78, 3.68, 9.33], [9.4, 9.39, 8.1], [9.89, 0.98, 5.3], [11.74, 0.8, 8.63], [9.0, 5.45, 12.87], [6.69, 12.69, 11.61], [4.86, 3.41, 11.24], [2.1, 0.14, 8.33], [4.21, 11.77, 13.64], [6.6, 12.51, 0.37], [4.17, 1.21, 12.04], [5.47, 10.58, 7.27], [8.57, 7.37, 9.51], [12.81, 4.83, 0.17], [5.34, 4.71, 13.26], [9.93, 0.22, 10.15], [12.25, 2.88, 12.46], [3.55, 4.84, 1.1], [0.39, 2.52, 10.98], [12.8, 1.08, 0.41], [6.7, 2.95, 0.48], [13.27, 2.68, 4.09], [4.28, 12.64, 11.27], [0.92, 13.57, 13.46], [2.39, 13.67, 5.89], [10.53, 5.32, 1.06], [3.47, 0.89, 2.05], [8.96, 13.4, 3.51], [11.52, 8.41, 12.2], [13.61, 3.03, 1.72], [6.33, 1.9, 4.4], [13.75, 0.41, 5.1], [9.31, 4.54, 3.17], [6.83, 6.62, 12.82], [5.38, 0.92, 0.43], [2.18, 2.78, 1.13], [3.54, 11.44, 5.84]], "Se": [[13.49, 4.65, 5.75], [11.24, 7.84, 7.3], [3.4, 2.13, 8.49], [12.94, 12.89, 3.2], [12.57, 9.16, 4.12], [3.37, 8.53, 1.88], [13.55, 7.06, 11.53], [6.62, 13.34, 3.8], [11.54, 11.48, 6.46], [6.44, 6.87, 10.5], [7.88, 10.85, 10.62], [10.23, 11.77, 13.37], [1.54, 10.19, 6.37], [10.64, 7.75, 1.3], [4.29, 11.02, 3.66], [9.18, 1.07, 1.64], [11.3, 3.2, 8.59], [9.27, 6.59, 4.44], [5.41, 5.41, 2.8], [4.33, 8.81, 8.54], [3.18, 12.0, 9.24], [3.36, 7.22, 5.17], [9.62, 11.14, 3.15], [5.38, 4.84, 6.91], [2.67, 3.61, 4.37], [13.76, 9.64, 0.42], [8.35, 5.55, 7.95], [0.36, 6.56, 2.68], [6.95, 9.17, 6.02], [3.38, 5.08, 10.38], [10.3, 6.38, 11.05], [7.14, 2.95, 10.21], [1.03, 7.17, 8.2], [3.02, 8.58, 11.89]], "Si": [[10.59, 0.22, 0.05], [10.23, 1.67, 12.02], [6.99, 3.69, 2.74], [2.66, 8.37, 7.1], [11.65, 11.24, 4.17], [4.26, 9.4, 13.66], [11.31, 4.13, 6.5], [10.04, 6.1, 6.56], [3.34, 5.02, 6.06], [1.16, 7.93, 13.04], [9.93, 11.77, 11.06], [2.04, 6.78, 1.1], [1.42, 5.07, 7.42], [12.75, 8.29, 2.01], [11.74, 13.75, 6.43]], "Te": [[11.44, 10.13, 9.86], [7.9, 2.14, 6.56], [0.0, 12.25, 11.42], [6.75, 8.97, 0.14], [6.69, 13.09, 7.47]]}}, "density": {"method": "The volume that VASP's r²SCAN+rVV10 gave after the learned potential's quench.", "known_error": "It was about 4% under the measured density in 32 chalcogenide glasses and films.", "g_per_cm3": 4.5}, "thermal_conductivity": {"method": "Calculated by the harmonic theory of Allen and Feldman, in r²SCAN+rVV10 without spin, by our plane-wave PAW DFT code. That relaxed the cell's atoms again at its volume, to 0.003 eV/Å, and found its force constants by perturbation theory, at 300 eV and Γ. They were interpolated to 4×4×4 wavevectors, with the long-ranged forces of the Born charges. A mode's diffusivity sums its couplings to the others by the heat flux, and we gave that sum's delta function a Gaussian's standard deviation of 0.51 meV, which is four spacings of the lower half of the modes. The modes have Bose–Einstein statistics, and the structure is frozen at every temperature. Anharmonicity, the long free paths of sound waves, any electrons' heat and a film's interfaces are left out.", "known_error": "It usually reads low, and it failed its check on changes. For about 35 chalcogenide glasses and films at room temperature, it gave a median of about 0.75 of the measured value, and 0.6 to 1.15 for eight in ten. Most bulk selenides read about 0.7, as did Ge₂Sb₂Te₅, the best-measured film, while one laboratory's films and two Te-rich glasses mostly read high. It followed the changes among bulk Ge–Ga–Se glasses, but among like tellurides it did worse than assuming none. Other temperatures are unchecked, and many such glasses soften or crystallise below 600 K.", "cautions": ["Some of these results are doubtful; see the notes after them."], "at_300_k_w_per_m_k": 0.224, "along_x_y_and_z_at_300_k_w_per_m_k": [0.252, 0.208, 0.213], "by_temperature_w_per_m_k": {"100 K": 0.194, "150 K": 0.211, "200 K": 0.218, "250 K": 0.222, "300 K": 0.224, "400 K": 0.227, "500 K": 0.228, "600 K": 0.228}, "notes_on_the_results": {"cautions": ["In this cell, some interpolated modes away from Γ are imaginary, and are left out."]}}, "dielectric_response": {"method": "Perturbation theory in r²SCAN+rVV10 by our DFT code, on one shifted k-point, with the ions' part from the harmonic modes at Γ. One soft mode can dominate that part in a cell.", "known_error": "These weren't checked against measurements, and defect levels in a quenched cell's gap can inflate them. In 99 chalcogenide cells the electronic constant was a median 6% above that of a method in VASP, and the static one 9%. In this cell, the program warned that the k-points may be too few for this response.", "electronic_dielectric_constant": 11.8, "static_dielectric_constant": 38.1, "mean_born_charges_e": {"Ge": 0.86, "Se": -1.79, "Si": 1.82, "Te": -1.15}}, "run_times": ["r²SCAN+rVV10 relaxation, perturbation theory with a field and Allen–Feldman sums in our DFT code (100 atoms): 842 s on 16 vCPUs (AMD EPYC)."]}